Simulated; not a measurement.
{"formula": "MgFeGe2O6", "space_group": "C2/c", "property": "altermagnetism and spin splitting", "method": {"name": "r²SCAN+U (U = 2.5 eV on Fe)", "program": "dft", "known_error": "Its classing of a given order agreed with a second analysis for all 137 antiferromagnets in our tests, so it is as sure as the calculated order and structure."}, "notes": ["The remaining notes are on the crystal's structure and ground state.", "In our tests on oxides, the gap in r²SCAN with a U missed measured ones by 0.5 eV on average, and was about as often too wide as too narrow.", "r²SCAN+U can choose the wrong magnetic order, or give one to a crystal that really has none."], "structure": {"cell": {"a": 9.671, "b": 9.041, "c": 5.174, "beta": 99.8}, "sites": [["Mg", "4e", 0, 0.2294, 0.25], ["Fe", "4e", 0, 0.5913, 0.25], ["Ge", "8f", 0.198, 0.0941, 0.7886], ["O", "8f", 0.1147, 0.2391, 0.6151], ["O", "8f", 0.1194, 0.405, 0.141], ["O", "8f", 0.1395, 0.0696, 0.0997]], "relaxed_in": "r²SCAN+U (U = 2.5 eV on Fe)", "starting_structure": "a calculated one from the Materials Project"}, "values": {"is_altermagnet": false, "largest_spin_moment_within_a_sphere_μB": 3.46}, "ground_state": {"method": "r²SCAN+U", "program": "dft", "energy_above_hull_meV_per_atom": 9, "magnetic_order": "antiferromagnetic"}, "notes_on_the_results": {"notes": ["In the calculated order, spins are parallel out to 5.17 Å, and opposed in all of the Fe–Fe pairs at 5.84 Å and in all at 6.52 Å. The real crystal's pattern can be another.", "It isn't an altermagnet, since a translation takes one spin's atoms to the other's, which makes the two spins' bands the same at every k-point. None of the orders that were searched is one."]}}